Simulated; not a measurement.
{"formula": "La2RuPt3Ga4", "space_group": "P-4m2", "property": "Mössbauer parameters", "of": {"nucleus": "99Ru"}, "method": {"name": "r²SCAN", "program": "dft", "known_error": "In our tests its isomer shifts missed 11 measured ones by 0.06 mm/s on average, of a range of 1.9."}, "notes": ["The parameters are for atoms at rest. Velocities are for the γ ray of 89.4 keV. The coupling is eQVzz, for the excited level's tabulated quadrupole moment Q of +231 mb (Stone, IAEA, INDC(NDS)-0833, 2021).", "The isomer shift is against Ru metal, from the density at the nucleus by a straight line that is fitted to the measured shifts of 11 sites. Four of those are complex ions, which we calculated in salts of our own choice. We haven't compared this nucleus's calculated couplings with measured ones.", "Spin–orbit coupling is left out, which can move the gradients at and beside Pt. In our tests it moved some heavy elements' by next to nothing, and Bi's in Bi₂Se₃ by over half."], "values": {"sites": {"Ru": {"isomer_shift_mm_per_s": -0.43, "quadrupole_coupling_mm_per_s": 0.42, "Vzz_1e21_V_per_m2": 5.44, "asymmetry": 0, "Vzz_axis": "along c"}}}, "structure": {"cell": {"a": 4.359, "c": 10.151}, "sites": [["La", "2g", 0, 0.5, 0.2421], ["Ru", "1a", 0, 0, 0], ["Pt", "1b", 0.5, 0.5, 0], ["Pt", "2g", 0, 0.5, 0.63], ["Ga", "1c", 0.5, 0.5, 0.5], ["Ga", "1d", 0, 0, 0.5], ["Ga", "2g", 0, 0.5, 0.8776]], "relaxed_in": "r²SCAN", "starting_structure": "a calculated one from the Alexandria database"}, "ground_state": {"method": "r²SCAN", "program": "dft", "energy_above_hull_meV_per_atom": 0, "magnetic_order": "none"}, "notes_on_the_results": {"notes": ["By Löwdin's projections, Ru's d orbitals hold 7.52 electrons, and dxy + dx²−y² − (dxz + dyz)/2 − dz² is −0.26, with z along the axis of Vzz. These counts move charge from anions to cations, so they compare only between sites with like neighbours, and to about 0.03 electron. A positive imbalance makes Vzz more positive, but uneven p orbitals, which aren't counted, often outweigh it."]}, "run_times": {"this_property": ["r²SCAN single point with electric field gradients (10 atoms, 2,028 k-points): 30 s on 16 vCPUs (AMD EPYC).", "r²SCAN single point with electric field gradients (10 atoms, 968 k-points): 44 s on 4 vCPUs (AMD EPYC).", "r²SCAN single point (10 atoms, 486 k-points): 33 s on 4 vCPUs (AMD EPYC).", "Together these used 13 vCPU-minutes."]}}